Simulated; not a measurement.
{"formula": "InGa7N8", "space_group": "Cm", "property": "point defect", "of": {"defect": "Tm on In's site"}, "method": {"name": "r²SCAN supercell at one k-point, searched from several starting structures in PBEsol, corrected for its size, and set against HSE06's band edges, with the 4f electrons of Tm held in the core, as many as Tm³⁺ has", "program": "VASP 6.6.1, with our DFT code for the band edges and the permittivity, and pydefect 0.10.1 for the correction", "known_error": "This sort of defect wasn't checked systematically, but donors' levels deeper than 0.1 eV were 0.4 eV from measured ones on average, and anion vacancies' 0.6 eV; any level at which the 4f shell of Tm gains or loses an electron is missing, and so is any charge that needs one; formation energies were 0.5 eV off for Schottky and Frenkel pairs, nearly all in halides, and a like calculation of neutral oxygen vacancies was 0.8 eV off."}, "notes": ["Charges from +2 to −2 were calculated, in a supercell of 64 atoms whose images lie 10.0 Å apart. There, at one mean-value k-point, away from Γ, VASP relaxed 13 defect structures with PBEsol, and then, with r²SCAN, the best at each charge that the defect held. A relaxation stops, often at its first step in the second functional, once it is predicted to gain under 4 meV more in the first or 8 meV in the second, and that gain is counted. One that runs out of steps may have up to 50 meV left. The size correction (after Kumagai and Oba) uses a static permittivity of 10.0 to 11.0 by axis.", "The 4f electrons of Tm are held in the core, so any band edge, level or trapping that they would bring is left out.", "An electron that might trap itself beside it wasn't sought. Only the nearest neighbours are listed, so longer bonds may be left out. HSE06 often makes so wide a gap too narrow, by a few tenths of an eV or, in the widest, by over 2 eV, so levels may lie further from one edge or both than is given, and one just inside the true gap may be missed. The edges' error also passes into the formation energies of charged states, and of those with a shallow or localised carrier.", "The remaining notes are on the crystal's structure and ground state.", "The gap in r²SCAN is typically 20 to 30% too narrow, by our tests."], "caution": "Some of these results are doubtful; see the notes after them.", "structure": {"cell": {"a": 10.509, "b": 6.455, "c": 7.669, "beta": 133.15}, "sites": [["In", "2a", 0, 0, 0], ["Ga", "2a", 0.0865, 0, 0.6668], ["Ga", "2a", 0.501, 0, 0.0054], ["Ga", "2a", 0.578, 0, 0.6665], ["Ga", "4b", 0.2498, 0.2524, 0.5026], ["Ga", "4b", 0.3363, 0.2496, 0.1729], ["N", "2a", 0.2018, 0, 0.0009], ["N", "2a", 0.2747, 0, 0.6686], ["N", "2a", 0.69, 0, 0.0039], ["N", "2a", 0.7544, 0, 0.6489], ["N", "4b", 0.0246, 0.2636, 0.1807], ["N", "4b", 0.4376, 0.2522, 0.5038]], "relaxed_in": "r²SCAN", "starting_structure": "an ordered model of a disordered alloy, made by putting other elements into a structure from the Materials Project or the Crystallography Open Database and relaxing it with the learned potential PET-OMat"}, "values": {"host_band_gap_eV": 2.69, "stable_charges": [0], "transition_levels": [], "formation_energy_with_fermi_level_at_valence_band_top_eV": {"0": 1.08}, "formation_energy_with_fermi_level_in_mid_gap_eV": 1.08, "growth_for_these_energies": {"chemical_potentials_from_elements_at_0_K_eV": {"Tm": -4.07, "In": 0.0}, "in_equilibrium_with": ["the phases into which the crystal would decompose, in its place", "elemental In", "solid GaN from the Materials Project", "solid TmN from the Materials Project"]}}, "ground_state": {"method": "r²SCAN", "program": "our DFT code", "energy_above_hull_meV_per_atom": 30, "magnetic_order": "none"}, "notes_on_the_results": {"notes": ["Aligned by the mean electrostatic potential, HSE06's valence-band top lies 0.55 eV below r²SCAN's, and its conduction-band bottom 0.28 eV above r²SCAN's, whose gap is 1.87 eV with the supercell's settings. Unless it is said below, a deep level stays put while those edges move, so its depth changes by that edge's shift.", "The defect is neutral at every Fermi level, with no level in the gap.", "At a charge of 0, it has 4 N at 2.15 to 2.18 Å, where In had 4 N at 2.10 Å.", "By these energies the crystal can't form from N₂ at 1000 K and 1 bar (−1.03 eV for N), so, of the growths that its competing phases allow, the one that needs the least of that gas is taken, whether or not it is the best. These energies put the crystal 30 meV per atom above its competing phases of other formulas, which is within the functional's error, so it is taken as level with them, which narrows the chemical potentials' range or fixes them."]}, "run_times": {"this_property": ["Our DFT code, r²SCAN single point (16 atoms, 45 k-points): 10 s on 4 vCPUs (AMD EPYC).", "Our DFT code, HSE06 single point (16 atoms, 45 k-points): 62 s on 16 vCPUs (AMD EPYC).", "Our DFT code, r²SCAN single point with band energies (16 atoms, 100 k-points, bands at 4 k-points): 15 s on 4 vCPUs (AMD EPYC).", "Our DFT code, r²SCAN DFPT Γ-point phonons, permittivity and Born charges with their ground state (16 atoms, 96 k-points, 336-point k-mesh for the density and further k-points of its own for the field's response): 2.1 min on 16 vCPUs (AMD EPYC).", "pydefect, finite-size charge corrections, 14 runs: 2 to 3 s each on 4 vCPUs, summing to 29 s.", "Its runs, timed or not, include those on the perfect crystal, and any on an element, but not those behind its hull of competing phases."]}}